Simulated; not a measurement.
{"formula": "LiBa2AlS4", "space_group": "P2_1/m", "property": "lattice thermal conductivity", "of": {"temperature_K": 300}, "method": {"name": "the phonons' Boltzmann equation with three-phonon, four-phonon and isotope scattering, and wave-like tunnelling between branches, on forces from r²SCAN+rVV10", "program": "The DFT code, phono3py 4.13 and FourPhonon 1.3, with our own scripts for the force constants", "known_error": "In our test of r²SCAN near 300 K on 7 crystals with such strongly damped phonons, it was typically a factor of 1.4 from the measured value, and mostly too low."}, "notes": ["The crystal is taken as perfectly ordered, and any mixing of its elements on one kind of site, as in a solid solution, would usually lower the conductivity, and greatly if their masses differ widely.", "The conductivity is a mean over directions, for the perfect lattice as it is at 0 K, whether or not that survives to this temperature.", "The force constants were fitted to the forces in 86 randomly displaced supercells, with Born charges found by perturbation theory with r²SCAN.", "The strongest bonds set the cubic forces' share, which says little of a loosely held atom.", "The carriers' medians are weighted by the heat that each mode carries, and that of the free path needn't be the product of the other two. These medians follow whichever modes still carry the heat, so more scattering can raise them.", "Branches are counted from the lowest at each wavevector.", "The phonons' mesh has 441 wavevectors, and a listed mode's share of the heat is that of all its equivalent wavevectors together. The modes nearest Γ also stand for the longer waves that the mesh misses, so their shares, and those of the lowest frequencies, depend on the mesh. The four-phonon rates are sampled at random, so the lifetime and share of a mode that is scattered mostly that way can be far off.", "Tunnelling between branches is in the conductivity, and is left out of the shares of the heat and of the medians.", "An element's sites are numbered in the order in which the structure lists them.", "Wavevectors q are in the reciprocal axes of the conventional cell.", "The remaining notes are on the crystal's structure and ground state.", "The gap in r²SCAN+rVV10 is typically 20 to 30% too narrow, by our tests."], "caution": "Some of these results are doubtful; see the notes after them.", "structure": {"cell": {"a": 7.207, "b": 6.938, "c": 8.212, "beta": 106.55}, "sites": [["Li", "2e", 0.2179, 0.25, 0.3054], ["Ba", "2e", 0.741, 0.25, 0.4355], ["Ba", "2e", 0.7604, 0.25, 0.9406], ["Al", "2e", 0.2203, 0.25, 0.8028], ["S", "2e", 0.3911, 0.25, 0.0807], ["S", "2e", 0.3998, 0.25, 0.6157], ["S", "4f", 0.0128, 0.0027, 0.7465]], "relaxed_in": "r²SCAN+rVV10", "starting_structure": "a calculated one from the Open Quantum Materials Database"}, "values": {"conductivity_W_per_m_K": 1.3, "conductivity_by_axis_W_per_m_K": {"a": 1.2, "b": 1.4, "c": 1.5}, "principal_conductivities_W_per_m_K": [1.1, 1.4, 1.5], "isotopically_pure_conductivity_W_per_m_K": 1.4, "conductivity_in_100_nm_grains_W_per_m_K": 1.0, "conductivity_by_axis_within_one_100_nm_grain_W_per_m_K": {"a": 0.85, "b": 1.1, "c": 1.1}, "frequency_below_which_heat_is_carried_in_100_nm_grains_cm-1": {"50%": 51, "90%": 252}, "percent_of_heat_by_the_lowest_three_branches_in_100_nm_grains": 51, "lattice_thermal_diffusivity_mm2_per_s": 0.89, "isochoric_heat_capacity_MJ_per_m3_K": 1.51, "heat_carriers": {"median_free_path_nm": 20, "median_speed_km_per_s": 2.3, "median_lifetime_ps": 7.9, "percent_of_heat_capacity_that_carries_half_the_heat": 0.56}, "frequency_below_which_heat_is_carried_cm-1": {"50%": 37, "90%": 203}, "percent_of_heat_by_frequency_cm-1": {"0 to 50": 61, "50 to 100": 18, "100 to 150": 4, "150 to 200": 6, "200 to 250": 3, "250 to 300": 1, "300 to 350": 1, "350 to 400": 1, "over 400": 5}, "percent_of_heat_by_branch": {"1": 19, "2": 30, "3": 14, "4": 1, "5": 2, "6": 5, "7 to 48": 29}, "modes_that_carry_the_most_heat": [{"branch": 2, "at": "q = (1/7, 0, −1/7)", "equivalent_wavevectors": 2, "frequency_cm-1": 19, "speed_km_per_s": 2.4, "lifetime_ps": 130, "percent_of_heat": 5.8}, {"branch": 3, "at": "q = (1/7, 0, 0)", "equivalent_wavevectors": 2, "frequency_cm-1": 32, "speed_km_per_s": 4.5, "lifetime_ps": 28, "percent_of_heat": 5.0}, {"branch": 2, "at": "q = (0, 0, 1/7)", "equivalent_wavevectors": 2, "frequency_cm-1": 19, "speed_km_per_s": 3.4, "lifetime_ps": 32, "percent_of_heat": 2.8}, {"branch": 2, "at": "q = (0, 1/9, 0)", "equivalent_wavevectors": 2, "frequency_cm-1": 14, "speed_km_per_s": 2.6, "lifetime_ps": 56, "percent_of_heat": 2.5}, {"branch": 1, "at": "q = (0, 1/9, 1/7)", "equivalent_wavevectors": 4, "frequency_cm-1": 21, "speed_km_per_s": 2.8, "lifetime_ps": 24, "percent_of_heat": 2.4}, {"branch": 3, "at": "q = (0, 1/9, 0)", "equivalent_wavevectors": 2, "frequency_cm-1": 24, "speed_km_per_s": 4.3, "lifetime_ps": 18, "percent_of_heat": 2.1}, {"branch": 1, "at": "q = (0, 1/9, 0)", "equivalent_wavevectors": 2, "frequency_cm-1": 10, "speed_km_per_s": 2.0, "lifetime_ps": 81, "percent_of_heat": 2.0}, {"branch": 1, "at": "q = (1/7, 1/9, −1/7)", "equivalent_wavevectors": 4, "frequency_cm-1": 22, "speed_km_per_s": 2.3, "lifetime_ps": 25, "percent_of_heat": 1.8}], "heat_capacity_weighted_anharmonic_linewidth_percent_of_frequency": 4.2, "cubic_forces_at_classical_thermal_displacements_percent_of_harmonic": 19, "four_phonon_percent_of_heat_carrying_phonons_scattering": 22, "tunnelling_percent_of_conductivity": 13}, "ground_state": {"method": "r²SCAN+rVV10", "program": "dft", "energy_above_hull_meV_per_atom": 0, "magnetic_order": "none"}, "notes_on_the_results": {"notes": ["The direction of the lowest principal value lies 15° from the normal to b and c.", "The conductivity would be 38% higher without four-phonon scattering, and 1% lower in the relaxation-time approximation.", "Our own correction for the longest sound waves, which phono3py's mesh samples poorly, gives 14% of the conductivity.", "The grains' walls are taken to scatter every phonon. The conductivity in grains includes 0.18 W/(m K) of tunnelling, which was calculated again with the walls' scattering added to the modes' widths. The values by axis within one grain include tunnelling.", "Tunnelling isn't calculated again for the mean values without four-phonon scattering and with one isotope of each element, but is held at 0.18 W/(m K).", "By the fitted force constants, the lowest optical mode at Γ is 38 cm⁻¹, moving the atoms mostly along b, with 75% of its kinetic energy on S (35% on S1 and 27% on S2) and 21% on Ba (11% on Ba2 and 10% on Ba1); and the lowest mode of the waves that double the cell, at q = (1/2, 0, 0), is 20 cm⁻¹, moving the atoms mostly along b, with 83% of its kinetic energy on Ba (44% on Ba2 and 39% on Ba1) and 14% on S (14% on S3). Under 40 cm⁻¹ the fit can be off by tens of cm⁻¹, and can hide a weak instability. A mode can be low because its atoms are heavy, so these shares needn't show which atom is held most loosely.", "At 300 K its phonons are strongly damped. Heat then also shifts their frequencies, which is left out, and can change the value by a third or more.", "A separate calculation of its harmonic spectrum, by frozen waves, found no imaginary mode at its own wavevectors."]}, "run_times": {"this_property": ["Drawing of randomly displaced supercells: 2 s on 4 vCPUs (AMD EPYC).", "r²SCAN+rVV10 single point, 90 runs: from 7 s (80 atoms, 3 k-points) to 33 s (80 atoms, 12 k-points) on 16 vCPUs, summing to 19 min.", "r²SCAN DFPT permittivity and Born charges with their ground state (16 atoms, 40 k-points, further k-points of its own for the field's response): 30 s on 16 vCPUs (AMD EPYC).", "phono3py and FourPhonon, phonon Boltzmann transport with three-phonon scattering and randomly sampled four-phonon processes, after a fit of force constants to given forces (16 atoms, 441 three-phonon q-points): 5.2 min on 16 vCPUs (AMD EPYC).", "Together these used 6.6 vCPU-hours."]}}